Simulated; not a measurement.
{"title": "Diffusion of Sn through AuAl₂, by Al vacancies", "series": ["Guests in AuAl₂, on the Al site", "Sn in intermetallic compounds, on a host atom's site"], "method": "Plane-wave PAW DFT in our DFT code, in a neutral periodic cell of the ideal crystal, of fixed size, at 0 K, with no zero-point energy or spin–orbit coupling. The learned potential PET-MAD-S 1.6 proposed starting structures, and gives none of the values. r²SCAN relaxed them with quicker settings: a 2×2×2 k-mesh, a smearing of 0.2 eV, coarser grids, larger cores for a host's late metals, and plane waves that fade out around 390 eV. r²SCAN's energies are single points at those structures, on a 6×6×6 mesh (interpolated from a coarser one) with that cutoff at 450 eV and a search for lower electronic and magnetic states, and are extrapolated from a smearing of 0.1 eV to none. PBEsol, RPBE and optB86b-vdW gave single points on the coarse mesh, with spin only where r²SCAN has moments and with those structures stretched to each one's own lattice, and take r²SCAN's correction for the mesh.", "search": "The potential found 10 forms and tried 46 paths between them. r²SCAN then made 11 relaxations, screened the saddles that could matter by single points, and made 2 climbing-image elastic bands, from bent starts. No saddle's vibrations were calculated. The search allows one vacancy, within 5.5 Å of the guest, and at most one host atom on a wrong site, so it leaves out clusters of vacancies. This is diffusion through the perfect lattice, while in a real film grain boundaries are often much faster.", "definitions": "The migration barrier is the highest saddle of the lowest path found on which the guest can travel without end, over the defect's lowest form. The pair has to travel as a whole, so the vacancy must also get round the guest, or leave it and come back. A binding energy is positive where the two attract. The activation energies are the highest saddle over the lone guest on its site, with and without the cost of making the vacancy, and hold at low temperature while few guests are paired. But where a vacancy costs less than the binding energy, most guests on these sites are paired in equilibrium, so the one with equilibrium vacancies counts from the pair, and equals the migration barrier. Clusters aren't allowed for. A guest that prefers another sort of site has to pay that difference too. A removed host atom goes to a reservoir at either of two limits. Each is where the host meets that pure element (face-centred cubic Au; face-centred cubic Al) or, if that comes first, where the other element's vacancies cost nothing. Each method has its own limits, which are named as in r²SCAN. These are outer bounds, which ignore antisites, the host's other compounds and any that the guest would form. A relaxation volume is by how much the defect would swell a free crystal, and directions are on the conventional cell's three axes.", "known_errors": "Against measurements, the main method's activation energies with equilibrium vacancies, taken at a pure element's chemical potential or midway between the two and not at these records' narrower limits, were 51% off on average (2.25 eV, and at worst 101% too high, for Mo in MoSi₂) for 10 cases in TiC, ZrC, NbC, NiAl, MoSi₂, TiSi₂, CoSi₂ and TiN, and 9 were too high. That misses our mark for the values. The other functionals erred alike. The cell's size and the search's limits explain a part. The rest, which wasn't tested, is probably that real samples are off stoichiometry, and diffuse by clusters of defects or along boundaries. So diffusion in a real film may be many decades faster. The barrier wasn't checked apart from the other terms. In tests, a final mesh 1.6 times as dense moved 9 barriers by 0.01 eV on average (0.4% of their size, and 0.03 eV at most), and 21 vacancies' formation energies by 0.03 eV on average (1.4% of their size, and 0.13 eV at most). Cells of twice the size moved 14 barriers by 0.09 eV on average (3.0% of their size, and 0.39 eV at most), and 12 vacancies' formation energies by 0.07 eV on average (2.3% of their size, and 0.29 eV at most). VASP in our DFT code's place moved 7 barriers by 0.01 eV on average (0.3% of their size, and 0.02 eV at most), and 4 vacancies' formation energies by 0.01 eV on average (0.3% of their size, and 0.02 eV at most). The search can miss a lower path or form. Of 53 routes that a test searched again, twice as hard and with other potentials, 4 ended with a saddle or a resting form over 0.1 eV lower, and 2 with one that much higher, by up to 23% of the barrier. Binding energies are less sure in proportion. The denser mesh moved 7 of them by 0.03 eV on average (9% of their size, and 0.06 eV at most), and the larger cells moved 10 by 0.04 eV (10%, and 0.14 eV at most).", "host": {"name": "AuAl₂", "structure": "fluorite", "space_group": "Fm-3m (225)", "r²SCAN lattice constants, Å": [6.012, 6.012, 6.012], "r²SCAN bulk modulus, GPa": 118, "supercell": "96 sites, at least 12.02 Å from their images", "formation energy, eV per atom": {"r²SCAN": -0.48, "PBEsol": -0.45, "RPBE": -0.42, "optB86b-vdW": -0.44}, "r²SCAN mean Bader charges, e": {"Au": -3.81, "Al": 1.9}, "r²SCAN chemical potentials, in eV from the pure elements'": {"Au-rich": {"Au": 0.0, "Al": -0.73}, "Al-rich": {"Au": -1.45, "Al": 0.0}}}, "values": {"migration barrier, eV": {"r²SCAN": 1.13, "PBEsol": 0.97, "RPBE": 0.89, "optB86b-vdW": 0.92}, "vacancy's formation energy, eV": {"against pure Al": {"r²SCAN": 1.9, "PBEsol": 1.92, "RPBE": 1.49, "optB86b-vdW": 1.74}, "Au-rich": {"r²SCAN": 1.18, "PBEsol": 1.24, "RPBE": 0.86, "optB86b-vdW": 1.08}, "Al-rich": {"r²SCAN": 1.9, "PBEsol": 1.92, "RPBE": 1.49, "optB86b-vdW": 1.74}}, "activation energy with equilibrium vacancies, eV": {"Au-rich": {"r²SCAN": 1.97, "PBEsol": 1.87, "RPBE": 1.39, "optB86b-vdW": 1.64}, "Al-rich": {"r²SCAN": 2.7, "PBEsol": 2.55, "RPBE": 2.01, "optB86b-vdW": 2.31}}, "binding energy of the lowest pair, eV": {"r²SCAN": 0.33, "PBEsol": 0.35, "RPBE": 0.36, "optB86b-vdW": 0.36}, "activation energy at a fixed concentration of vacancies, eV": {"r²SCAN": 0.79, "PBEsol": 0.63, "RPBE": 0.53, "optB86b-vdW": 0.56}, "r²SCAN binding energy of a pair 5.21 Å apart, partly with the quicker settings, eV": 0.02, "the path's highest hop that moves the guest": {"in which": "the guest moves 2.78 Å", "its top over the lowest pair, eV": {"r²SCAN": 1.11, "PBEsol": 0.93, "RPBE": 0.81, "optB86b-vdW": 0.84}}, "directions": "That barrier is for travel in all three dimensions.", "agreement": "r²SCAN, PBEsol, RPBE and optB86b-vdW put the migration barrier from 0.89 to 1.13 eV, a spread of 21% of r²SCAN's value."}, "rates": {"about": "Each is log₁₀ of a rate in s⁻¹, as ν exp(−E/kT) with that functional's energy. ν is 4.9 THz, the frequency in a sine-shaped well of the limiting hop's r²SCAN height, length and mass. That leaves out the entropy and the number of equivalent hops, which can add two or more decades, and an error of 0.1 eV is 0.75 decades at 400 °C.", "one pair's passages over the highest saddle": {"100 °C": {"r²SCAN": -2.5, "PBEsol": -0.5, "RPBE": 0.7, "optB86b-vdW": 0.2}, "400 °C": {"r²SCAN": 4.3, "PBEsol": 5.4, "RPBE": 6.1, "optB86b-vdW": 5.8}, "800 °C": {"r²SCAN": 7.4, "PBEsol": 8.1, "RPBE": 8.5, "optB86b-vdW": 8.4}}}, "the lowest form, in r²SCAN": {"form": "The guest is on a site of Al, 0.11 Å from its centre. Empty site: Al (2.9 Å from the guest).", "guest's nearest atoms' distances, Å": {"Au": [2.69, 2.69, 2.74, 2.75], "Al": [3.06, 3.06, 3.06, 3.06, 3.15]}, "guest's Bader charge, e": 0.45, "guest's Bader volume, Å³": 22.7, "guest's moment, μB": 0.0, "relaxation volume, Å³": 5.5, "atoms around the guest (x y z from it, Å)": "Au -1.61 -1.44 1.61; Au 1.61 -1.44 -1.61; Au -1.55 1.66 -1.55; Au 1.55 1.66 1.55; Al -3.05 0.11 0.00; Al 0.00 0.11 3.05; Al 0.00 0.11 -3.05; Al 3.05 0.11 0.00; Al 0.00 3.15 0.00"}, "the highest saddle, in r²SCAN": {"on a hop in which": "an atom of Al moves 3.01 Å", "that atom's nearest atoms' distances, Å": {"Au": [2.44, 2.45], "Al": [2.94, 2.94, 2.96, 3.01]}, "guest's nearest atoms' distances, Å": {"Au": [2.68, 2.69, 2.75, 2.75], "Al": [3.05, 3.07, 3.08, 3.09, 3.13]}, "guest's Bader charge, e": 0.47, "guest's Bader volume, Å³": 22.5, "guest's moment, μB": 0.0, "relaxation volume, Å³": 8.8, "atoms around the guest (x y z from it, Å)": "Au -1.30 -1.61 1.70; Au -1.42 1.61 -1.62; Au 1.66 -1.55 -1.55; Au 1.67 1.56 1.54; Al 0.12 3.05 0.00; Al 0.12 -0.01 -3.06; Al 0.11 -3.08 0.02; Al 0.18 0.02 3.09; Al 3.13 0.00 0.00"}, "path": {"about": "Energies here are r²SCAN's with the quicker settings, over form A, which is the lowest with the final ones. These hops can be repeated without end, and each round advances the guest by 2.13 Å along [1 -1 0] on average.", "forms": {"A": {"energy, eV": 0.0, "form": "The guest is on a site of Al, 0.11 Å from its centre. Empty site: Al (2.9 Å from the guest)."}, "B": {"energy, eV": 0.27, "form": "The guest is on a site of Al, 0.03 Å from its centre. Empty site: Al (4.2 Å from the guest)."}}, "hops": [{"from": "A", "to": "B", "in which": "an atom of Al moves 3.01 Å", "top, eV": 1.2}, {"from": "B", "to": "A", "in which": "an atom of Al moves 3.01 Å", "top, eV": 1.2}, {"from": "A", "to": "A", "in which": "the guest moves 2.78 Å", "top, eV": 1.2}]}, "run_times": ["r²SCAN relaxation of the perfect supercell, in our DFT code (96 atoms): 43 s on 16 vCPUs (AMD EPYC).", "r²SCAN single points at the full cutoff, on the fine mesh with a search for lower electronic states, and on the coarse mesh, in our DFT code, 6 runs (95 to 96 atoms): 23 to 28 s each on one H100.", "single points in PBEsol, RPBE, optB86b-vdW, in our DFT code, 4 runs (95 to 96 atoms): 9 to 18 s each on one H100.", "relaxations of a reference crystal or molecule in each functional, in our DFT code, 8 runs (1 to 4 atoms): 5 to 54 s each on 8 vCPUs (AMD EPYC, Intel Xeon).", "a search for forms and paths with the learned potential PET-MAD-S 1.6, which only proposes structures (95 atoms): 605 s on 8 vCPUs (AMD EPYC).", "a stretch of the search for the lowest path, which is many r²SCAN relaxations and elastic bands, in our DFT code (95 atoms): 81 s on one H100.", "a search for single sites' forms with the learned potential PET-MAD-S 1.6, which only proposes structures, 2 runs (95 to 96 atoms): 48 to 202 s each on 4 vCPUs (Intel Xeon).", "r²SCAN relaxations of one site, in our DFT code, 2 runs (95 to 96 atoms): 45 to 123 s each on 8 vCPUs (AMD EPYC, AMD EPYC 9755)."]}